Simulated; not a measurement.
{"formula": "Ba3Ru2IrO9", "space_group": "R-3m", "property": "altermagnetism and spin splitting", "method": {"name": "r²SCAN", "program": "dft", "known_error": "Its classing of a given order agreed with a second analysis for all 137 antiferromagnets in our tests, so it is as sure as the calculated order and structure."}, "notes": ["These values belong to the calculated collinear order, which may well not be the real one, and another order would have others.", "The values leave out spin–orbit coupling.", "The remaining notes are on the crystal's structure and ground state.", "Without a U, r²SCAN can turn an insulating oxide or halide with moments into a metal.", "The magnetic orders were compared without spin–orbit coupling, which is strong on Ru, and can change which is lowest.", "r²SCAN can give a metal moments that are too large, or that the real one lacks, and can choose the wrong order."], "caution": "The crystal's structure or ground state is in some doubt; see the notes after the results.", "values": {"is_altermagnet": false, "largest_spin_moment_within_a_sphere_μB": 1.08}, "structure": {"cell": {"a": 5.766, "c": 21.775}, "sites": [["Ba", "3a", 0, 0, 0], ["Ba", "6c", 0, 0, 0.2185], ["Ru", "6c", 0, 0, 0.383], ["Ir", "3b", 0, 0, 0.5], ["O", "9e", 0.5, 0, 0], ["O", "18h", 0.1564, 0.8436, 0.5593]], "relaxed_in": "r²SCAN", "starting_structure": "a calculated one, made by putting other elements into a structure from the Materials Project or the Crystallography Open Database and relaxing it with the learned potential PET-OMat"}, "ground_state": {"method": "r²SCAN", "program": "dft", "energy_above_hull_meV_per_atom": 0, "magnetic_order": "antiferromagnetic"}, "notes_on_the_results": {"notes": ["In the calculated order, spins are parallel out to 3.97 Å, and opposed in all of the Ru–Ru pairs at 5.09 Å and in none at 5.77 Å. The real crystal's pattern can be another.", "It isn't an altermagnet, since a translation takes one spin's atoms to the other's, which makes the two spins' bands the same at every k-point. None of the orders that were searched is one.", "The remaining notes are on the crystal's structure and ground state.", "The Ru ions lie on a symmetry axis and, by a rough count from the net moment, may have their d level partly filled, and no run started from a Jahn–Teller distortion that alternates from ion to ion. So r²SCAN could have missed a gap that needs such a distortion, or an order of the orbitals or charges."]}}